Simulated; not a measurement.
{"formula": "Pd12In3Sn", "space_group": "P4/mmm", "property": "orbital make-up of the electronic states", "method": {"name": "r²SCAN, with Löwdin's projections of the states", "program": "our DFT code", "known_error": "In our tests on 61 crystals, our DFT code and VASP agreed within 0.05 eV on a centre and 1 point on a share nine times in ten, but another choice of orbitals often changes a share by 10 to 60% of itself, and typically moves a centre by 0.1 eV, or by 0.3 for an early metal's d and 0.7 for a metal's p."}, "notes": ["Our DFT code projects the states on free atoms' orbitals, made orthogonal by Löwdin's method, and our own script averages over energy, so counts and shares are approximate.", "A shell's centre is the mean energy of the middle 80% of its filled states, over all its element's atoms, and its marks are the means around their 10% and 90% points. Its count includes its share of the bonds, so a formally empty shell has one too.", "Energies are from the Fermi level, and states are counted down to −12 eV, or −17 for In 5s, In 5p, Sn 5s and Sn 5p. A shell may have gaps between its marks, so its centre is a mean and needn't be a level. Weight in a distant band can pull a mark far out, and the centre too.", "Densities of states are of both spins, and are converged to about 5%, except beside narrow peaks and in dips. Those at the Fermi level are averaged over about 0.1 eV, so beside a steep edge they take in its tail.", "The rest of the states lies in shells that aren't named, such as most elements' outer s, or in no orbital, as between the atoms. Most metals' empty p shells aren't projected on, so their neighbours' counts and shares take in part of that weight.", "These states are calculated without spin–orbit coupling, which would split In 5p and Sn 5p."], "values": {"filled_shells": {"Pd 4d": {"electrons_per_atom": 9.4, "centre_eV": -2.51, "lower_mark_eV": -4.3, "upper_mark_eV": -0.8}, "In 5s": {"electrons_per_atom": 1.1, "centre_eV": -5.94, "lower_mark_eV": -7.7, "upper_mark_eV": -0.6}, "In 5p": {"electrons_per_atom": 1.9, "centre_eV": -3.6, "lower_mark_eV": -5.6, "upper_mark_eV": -1.2}, "Sn 5s": {"electrons_per_atom": 1.4, "centre_eV": -7.58, "lower_mark_eV": -9.5, "upper_mark_eV": -0.7}, "Sn 5p": {"electrons_per_atom": 2.3, "centre_eV": -4.2, "lower_mark_eV": -5.7, "upper_mark_eV": -1.5}}, "states_at_the_fermi_level_per_eV_per_atom": 0.68, "mean_states_per_eV_per_atom_in_ranges_from_the_fermi_level": {"−1.5 to 0 eV": 1.33, "−0.3 to 0 eV": 0.98, "0 to 0.3 eV": 0.41, "0 to 1.5 eV": 0.26}, "shares_at_the_fermi_level_percent": {"Pd 4d": 75, "In 5s": 5, "In 5p": 5, "Sn 5p": 2, "Sn 5s": 1, "the rest": 12}, "states_at_the_fermi_level_per_eV_per_atom_of_its_element": {"Pd 4d": 0.69, "In 5s": 0.19, "In 5p": 0.16, "Sn 5s": 0.15, "Sn 5p": 0.21}}, "structure": {"cell": {"a": 4.004, "c": 15.966}, "sites": [["Pd", "1a", 0, 0, 0], ["Pd", "1b", 0, 0, 0.5], ["Pd", "2g", 0, 0, 0.2509], ["Pd", "4i", 0, 0.5, 0.125], ["Pd", "4i", 0, 0.5, 0.376], ["In", "1c", 0.5, 0.5, 0], ["In", "2h", 0.5, 0.5, 0.2495], ["Sn", "1d", 0.5, 0.5, 0.5]], "relaxed_in": "r²SCAN", "starting_structure": "a calculated one from the Alexandria database"}, "ground_state": {"method": "r²SCAN", "program": "our DFT code", "energy_above_hull_meV_per_atom": 24, "magnetic_order": "none"}, "notes_on_the_results": {"notes": ["Within 1.5 eV of the Fermi level the density of states, per eV and atom and averaged over about 0.1 eV, is highest (2.71) at the lower end of that range. Within 1.5 eV of the Fermi level it is lowest (0.15) at +0.85 eV."]}, "run_times": {"this_property": ["Our DFT code, r²SCAN single point with density of states (16 atoms, 243 k-points, 1,280-point k-mesh for the density of states): 19 s on 16 vCPUs (AMD EPYC)."]}}